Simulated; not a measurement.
{"formula": "Cs2ReCl5F", "space_group": "I4mm", "property": "effective masses", "method": {"name": "r²SCAN+rVV10 without spin–orbit coupling or phonons, as the bare bands' conductivity masses, averaged over each edge's carriers at 300 K", "program": "The DFT code and BoltzTraP2 26.3.1"}, "notes": ["A carrier's mass is the harmonic mean over directions.", "The distance to the next band is the least at one k-point, among the states within 0.1 eV of the edge.", "The masses are averaged over magnetic domains.", "Spin–orbit coupling on its heavy atoms can change the masses markedly.", "The moments are held in their order, which a real crystal may have lost at 300 K. Another order, even of nearly the same energy, can halve or double a heavy mass.", "Values are capped at 50 mₑ. A heavier mass is only rough, and the interpolation's noise can make it far too light.", "The remaining notes are on the crystal's structure and ground state.", "Without a U, the gap in r²SCAN+rVV10 of a compound with moments on an open d shell can be several times too narrow.", "With spin–orbit coupling a gap in r²SCAN+rVV10 is usually too narrow, so it needn't be nearer the real one than the gap without.", "The magnetic orders were compared without spin–orbit coupling, which is strong on Re, and can change which is lowest.", "r²SCAN+rVV10 can choose the wrong magnetic order, or give one to a crystal that really has none."], "caution": "Some of these results are doubtful; see the notes after them.", "values": {"electron_mass_mₑ": 29, "electron_masses_by_direction_mₑ": {"in the ab plane": 23, "along c": "over 50"}, "electron_density_of_states_mass_mₑ": 14, "effective_density_of_conduction_states_at_300_K_per_cm3": 1.3e+21, "distance_to_the_next_conduction_band_of_its_spin_eV": 0.1, "hole_mass_mₑ": 4.8, "hole_masses_by_direction_mₑ": {"in the ab plane": 6.3, "along c": 3.2}, "hole_density_of_states_mass_mₑ": 5.2, "effective_density_of_valence_states_at_300_K_per_cm3": 3e+20, "distance_to_the_next_valence_band_of_its_spin_eV": 0.04}, "structure": {"cell": {"a": 7.069, "c": 10.222}, "sites": [["Cs", "4b", 0, 0.5, 0], ["Re", "2a", 0, 0, 0.2479], ["Cl", "2a", 0, 0, 0.0164], ["Cl", "8c", 0.2367, 0.2367, 0.2514], ["F", "2a", 0, 0, 0.4389]], "relaxed_in": "r²SCAN+rVV10", "starting_structure": "a calculated one from the Alexandria database"}, "ground_state": {"method": "r²SCAN+rVV10", "program": "dft", "energy_above_hull_meV_per_atom": 19, "magnetic_order": "antiferromagnetic"}, "notes_on_the_results": {"notes": ["Electrons: 23.2 mₑ in the ab plane and 59 along c, with a harmonic mean of 29.1. Their density-of-states mass, with all bands and valleys, is 14.0 mₑ. At the edge's own wavevector, the next band of its spin lies 0.30 eV higher. Among the states within 0.1 eV of the edge, that vertical distance falls to about 0.10 eV.", "The magnetic cell is twice as large as the crystal's primitive cell. That folds the bands, so the next band can be the same one, brought from another wavevector."], "on_the_method": {"known_error": "We have no test on magnets or on bands as narrow as its electrons' and holes', whose masses depend strongly on the functional, and whose real carriers often hop as small polarons."}}, "run_times": {"this_property": ["r²SCAN+rVV10 single point with band energies, 6 runs (18 atoms, 72 k-points, spin-polarised): from 12 s (bands at 1 k-point) to 88 s (bands at 153 k-points) on 16 vCPUs (AMD EPYC), summing to 5.4 min.", "BoltzTraP2, band interpolation and Boltzmann transport (18 atoms, 12 bands, 195 irreducible k-points): 5 s on 4 vCPUs (AMD EPYC).", "Together these used 87 vCPU-minutes."]}}